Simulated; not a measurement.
{"material": "amorphous SiO₂/largely crystalline HfO₂ with an oxide layer of Sc", "family": "dipole layers between amorphous silica and largely crystalline hafnia", "design": {"dopant": "Sc", "codopant": null, "share": 50}, "added_cations_1e14_per_cm2": {"Sc": 7.26}, "method": "Learned potentials made this structure. NEP89 quenched the two films, and PET-MAD relaxed them, and then, with every mass set to 25 u, melted the middle of the stack at 5000 K, held it at 3200 K for 4.5 ps, cooled it to 1400 K in 9 ps and then to 100 K, and relaxed it. r²SCAN at 500 eV (PAW, Γ point, dipole correction) then relaxed it for up to 12 steps, towards 0.12 eV/Å. Atoms tagged 0 stayed where the potentials put them, and those tagged 2 moved as one body. The undoped stacks' and crystalline oxides' values were calculated beforehand in the DFT code, with the same PAW files. A threshold shift is the vacuum step of a blank, which is the same stack with a layer of HfO₂, less this stack's.", "check_against_measurements": "This method missed its check: for six elements, differences between mean shifts were 0.32 V off, where 0.25 was allowed and predicting no change gives 0.44. That supports a large change's direction, and not its size. The other quantities are unchecked. Measured with Sc alone, in other stacks: −0.05 V for a whole film of its oxide, with fixed charge taken out (Adachi et al., ECS Transactions 11(4), 157, 2007).", "limits": "There is no silicon channel, gate metal or fixed charge, and the layer was put at the interface by hand. The potentials have no explicit long-range electrostatics. PET-MAD's energies favour large dipoles more than r²SCAN's do, so it probably exaggerates differences between layers. The slab's free faces can set its gap. The melt's height is fixed by an assumed volume for each oxide, which the added thickness mostly repeats.", "note": "This is one small glass. Its step scatters from glass to glass by 0.6 to 1.2 V, depending on the layer, so only the mean of many is a prediction. A state's shares are as the DFT code divides it among the atoms, and another division would give other shares.", "zero_of_the_shifts": "The blank only adds HfO₂ to HfO₂, which should shift nothing, yet its vacuum step lies 0.26 ± 0.05 V from that of the stack with no layer, for an unknown cause. So the zero of these shifts is unsure by about that much, and those from the blank were mostly more negative than the measured ones. This layer's mean shift is negative from the blank and positive from the stack with no layer, so the calculation doesn't show which way it moves a threshold.", "threshold_shift_of_all_cells_V": {"mean": -0.062, "standard_error": 0.065, "cells": 127, "mean_from_the_stack_with_no_layer": 0.209}, "r2SCAN": {"vacuum_step_hafnia_less_silica_eV": -1.971, "slab_gap_eV": 3.826, "highest_filled_state_shares": {"O": 0.95, "Si": 0.04, "Hf": 0.0, "Sc": 0.01}, "lowest_empty_state_shares": {"O": 0.46, "Si": 0.0, "Hf": 0.54, "Sc": 0.01}, "threshold_shift_V": 1.204, "largest_force_left_eV_per_angstrom": 0.364, "dopants": {"Sc": {"effective_coordination_number": 4.77, "oxygen_bond_angstrom": 2.063, "share_of_its_oxygens_on_Si": 0.52, "share_of_its_oxygens_on_Hf": 0.52}}, "Si_O_Si_bridges": 40, "oxygens_on_one_Si": 16, "O_O_bonds": 0}, "structure_from_the_learned_potentials": {"cell_angstrom": [10.5, 10.5, 29.0], "elements": "O Si Si O O Si Si O O Si O O O O O O Si Si O O O O O Si O O O O O Si O O Si Si Si O O O O O Si O Si O O Si O Si O O O O O O Si Si Si O Si O Si O O O O O Si Si Si O O O O O Hf O O O O O Hf O Hf O Hf O O O O Hf O O O O O Hf O Hf Hf O Hf O O Hf Hf O O O O Hf O O Hf O O Hf Hf O Hf Hf O Hf Hf O O O Hf O O O O Hf O Hf O O Hf Hf O O O O O O O O Sc Sc O Sc Sc O O O O O Sc Sc O O Sc Sc O O", "tags": "10001001011011011111001100001111101001110010110010011001110010110010011122221221212122121122222112222121121211221221121211111121211221122211111111111111111111111111", "positions_angstrom": [[0.962, 2.255, 10.914], [0.858, 0.258, 6.695], [0.683, 7.931, 6.347], [0.767, 7.976, 7.977], [10.028, 9.822, 13.097], [5.648, 7.048, 6.602], [1.409, 3.101, 6.76], [6.363, 2.055, 16.049], [6.904, 7.275, 5.549], [3.112, 0.025, 10.732], [0.777, 5.519, 15.429], [8.52, 2.298, 8.223], [2.384, 0.245, 12.154], [7.345, 10.172, 11.839], [2.857, 6.079, 8.067], [4.699, 10.345, 11.088], [4.99, 6.69, 11.832], [5.325, 1.934, 14.772], [0.769, 6.603, 13.015], [2.319, 9.253, 10.015], [10.346, 3.455, 6.502], [1.143, 9.414, 5.813], [9.793, 2.735, 13.126], [0.349, 6.177, 11.523], [4.306, 6.373, 5.946], [8.108, 4.556, 7.001], [7.948, 8.412, 7.634], [8.141, 2.042, 5.749], [9.328, 6.979, 11.423], [7.614, 2.547, 9.551], [6.533, 1.434, 9.972], [1.47, 6.476, 10.397], [4.986, 4.846, 14.44], [8.178, 8.204, 6.013], [6.249, 0.007, 10.72], [1.36, 10.481, 8.218], [1.685, 6.778, 5.819], [3.158, 1.437, 9.878], [6.506, 9.316, 9.629], [4.559, 8.046, 12.527], [8.206, 0.493, 6.303], [6.148, 6.028, 7.75], [2.544, 0.761, 15.308], [6.993, 0.261, 7.398], [8.075, 5.739, 17.65], [0.161, 6.707, 14.535], [1.627, 2.932, 8.347], [8.802, 3.104, 6.826], [10.138, 9.391, 10.046], [5.395, 8.51, 7.331], [6.852, 3.969, 9.252], [3.664, 2.02, 14.999], [4.131, 6.336, 10.491], [9.749, 0.4, 6.817], [2.838, 5.842, 6.473], [2.106, 2.681, 9.866], [7.978, 6.033, 11.045], [8.09, 4.707, 11.975], [6.639, 9.308, 8.066], [1.596, 1.596, 6.127], [9.324, 3.599, 11.838], [2.412, 4.269, 6.187], [6.599, 6.773, 11.4], [5.508, 3.342, 14.008], [9.667, 7.594, 5.824], [8.064, 9.692, 5.308], [2.818, 5.746, 9.716], [0.899, 9.18, 9.068], [7.376, 5.182, 8.318], [8.248, 5.98, 9.433], [8.709, 2.59, 10.746], [2.781, 4.173, 10.137], [4.615, 6.62, 21.88], [4.285, 8.37, 23.691], [3.136, 10.12, 23.265], [7.093, 4.87, 23.645], [10.045, 3.25, 18.693], [9.538, 8.373, 23.688], [7.136, 10.124, 21.686], [0.892, 7.982, 15.258], [0.472, 1.37, 22.159], [3.5, 9.677, 18.842], [5.729, 4.87, 22.167], [8.461, 0.741, 19.41], [3.139, 3.12, 23.263], [1.841, 4.876, 23.641], [0.947, 3.095, 16.181], [7.142, 6.614, 21.684], [5.8, 8.355, 19.984], [6.777, 10.193, 19.528], [4.612, 3.12, 21.872], [4.611, 10.123, 21.881], [9.863, 6.624, 21.876], [1.84, 1.37, 23.631], [9.537, 4.876, 23.692], [1.723, 10.17, 19.347], [8.784, 3.698, 16.062], [8.392, 6.621, 23.268], [5.727, 1.372, 22.17], [9.535, 1.366, 23.687], [8.39, 3.121, 23.274], [6.128, 7.219, 17.637], [1.887, 3.124, 21.679], [1.544, 3.263, 19.598], [2.911, 3.138, 16.791], [7.142, 3.121, 21.687], [0.801, 1.394, 20.077], [9.863, 3.124, 21.883], [2.476, 1.083, 16.873], [6.974, 3.94, 16.82], [9.856, 10.12, 21.87], [7.096, 8.37, 23.637], [7.541, 7.091, 15.948], [1.887, 10.118, 21.678], [1.891, 6.62, 21.679], [8.587, 2.605, 19.804], [6.967, 6.723, 19.39], [4.281, 1.375, 23.691], [2.024, 6.265, 19.531], [3.139, 6.619, 23.266], [3.242, 7.011, 18.136], [4.895, 3.355, 19.409], [9.949, 8.256, 18.231], [4.889, 3.78, 17.467], [0.568, 4.982, 20.158], [1.922, 4.596, 17.879], [0.478, 4.874, 22.164], [8.815, 8.595, 16.562], [1.844, 8.372, 23.636], [0.53, 9.826, 17.782], [0.894, 8.35, 19.947], [8.39, 10.12, 23.267], [7.093, 1.375, 23.646], [4.562, 8.482, 17.634], [8.331, 8.26, 19.409], [4.283, 4.866, 23.686], [0.476, 8.374, 22.16], [5.725, 8.372, 22.167], [6.547, 8.597, 15.12], [6.145, 10.0, 17.628], [5.922, 5.046, 20.044], [5.723, 1.397, 20.047], [8.954, 0.649, 15.525], [0.505, 6.607, 17.945], [5.711, 0.449, 14.302], [9.039, 6.728, 14.613], [7.13, 10.452, 15.871], [8.988, 9.125, 11.6], [3.253, 4.669, 20.003], [9.941, 2.37, 15.123], [10.325, 9.72, 15.112], [3.162, 2.386, 18.805], [3.125, 9.913, 14.801], [6.269, 5.396, 15.384], [0.003, 4.621, 11.369], [3.975, 7.82, 15.835], [4.724, 9.011, 14.176], [10.391, 4.662, 17.124], [7.129, 3.223, 18.682], [1.055, 0.941, 14.597], [0.676, 1.007, 12.424], [2.484, 6.519, 16.254], [3.618, 4.854, 15.367], [4.848, 5.569, 13.017]]}, "structure_after_r2SCAN": {"cell_angstrom": [10.5, 10.5, 29.0], "elements": "O Si Si O O Si Si O O Si O O O O O O Si Si O O O O O Si O O O O O Si O O Si Si Si O O O O O Si O Si O O Si O Si O O O O O O Si Si Si O Si O Si O O O O O Si Si Si O O O O O Hf O O O O O Hf O Hf O Hf O O O O Hf O O O O O Hf O Hf Hf O Hf O O Hf Hf O O O O Hf O O Hf O O Hf Hf O Hf Hf O Hf Hf O O O Hf O O O O Hf O Hf O O Hf Hf O O O O O O O O Sc Sc O Sc Sc O O O O O Sc Sc O O Sc Sc O O", "tags": "10001001011011011111001100001111101001110010110010011001110010110010011122221221212122121122222112222121121211221221121211111121211221122211111111111111111111111111", "positions_angstrom": [[1.013, 2.335, 10.958], [0.858, 0.258, 6.695], [0.683, 7.931, 6.347], [0.767, 7.976, 7.977], [10.069, 10.132, 13.062], [5.648, 7.048, 6.602], [1.409, 3.101, 6.76], [6.281, 2.522, 15.789], [6.904, 7.275, 5.549], [3.138, 0.091, 10.77], [0.527, 5.934, 15.156], [8.52, 2.298, 8.223], [2.56, 0.273, 12.296], [7.348, 10.153, 11.875], [2.857, 6.079, 8.067], [4.741, 10.503, 11.08], [4.975, 6.905, 11.628], [5.164, 2.352, 14.602], [0.764, 7.015, 12.811], [2.304, 9.337, 10.079], [10.346, 3.455, 6.502], [1.143, 9.414, 5.813], [9.871, 2.876, 13.085], [0.342, 6.352, 11.41], [4.306, 6.373, 5.946], [8.108, 4.556, 7.001], [7.948, 8.412, 7.634], [8.141, 2.042, 5.749], [9.303, 7.075, 11.312], [7.669, 2.59, 9.564], [6.644, 1.454, 10.018], [1.467, 6.576, 10.285], [4.814, 5.243, 14.228], [8.178, 8.204, 6.013], [6.298, 0.036, 10.727], [1.36, 10.481, 8.218], [1.685, 6.778, 5.819], [3.149, 1.493, 9.909], [6.492, 9.343, 9.631], [4.676, 8.313, 12.274], [8.206, 0.493, 6.303], [6.148, 6.028, 7.75], [2.504, 1.116, 15.567], [6.993, 0.261, 7.398], [7.864, 6.267, 17.263], [0.03, 7.176, 14.27], [1.627, 2.932, 8.347], [8.802, 3.104, 6.826], [10.142, 9.386, 10.044], [5.395, 8.51, 7.331], [6.852, 3.969, 9.252], [3.549, 2.358, 15.091], [4.131, 6.511, 10.31], [9.749, 0.4, 6.817], [2.838, 5.842, 6.473], [2.124, 2.752, 9.869], [7.984, 6.098, 10.987], [8.143, 4.808, 11.963], [6.639, 9.308, 8.066], [1.596, 1.596, 6.127], [9.399, 3.73, 11.801], [2.412, 4.269, 6.187], [6.591, 6.81, 11.3], [5.23, 3.718, 13.785], [9.667, 7.594, 5.824], [8.064, 9.692, 5.308], [2.814, 5.808, 9.678], [0.899, 9.18, 9.068], [7.376, 5.182, 8.318], [8.29, 5.971, 9.39], [8.803, 2.72, 10.708], [2.79, 4.247, 10.138], [4.63, 7.276, 21.606], [4.3, 9.025, 23.417], [3.151, 10.776, 22.991], [7.108, 5.526, 23.371], [9.947, 3.885, 18.524], [9.553, 9.029, 23.414], [7.151, 10.779, 21.412], [0.867, 8.374, 15.014], [0.487, 2.026, 21.885], [3.432, 10.135, 18.459], [5.744, 5.525, 21.893], [8.374, 1.313, 19.032], [3.154, 3.775, 22.989], [1.856, 5.531, 23.367], [0.914, 3.559, 16.044], [7.157, 7.27, 21.41], [5.736, 8.984, 19.771], [6.668, 10.78, 19.214], [4.627, 3.776, 21.598], [4.626, 10.778, 21.607], [9.878, 7.279, 21.602], [1.855, 2.026, 23.357], [9.552, 5.531, 23.418], [1.695, 10.865, 18.805], [8.726, 4.115, 15.859], [8.407, 7.276, 22.994], [5.742, 2.028, 21.896], [9.55, 2.022, 23.413], [8.405, 3.777, 23.0], [5.936, 7.844, 17.315], [1.902, 3.78, 21.405], [1.47, 3.893, 19.364], [2.847, 3.736, 16.644], [7.157, 3.776, 21.413], [0.779, 2.002, 19.776], [9.878, 3.78, 21.609], [2.218, 1.61, 17.057], [6.902, 4.454, 16.536], [9.872, 10.776, 21.596], [7.111, 9.026, 23.363], [7.378, 7.605, 15.669], [1.902, 10.773, 21.404], [1.906, 7.275, 21.405], [8.48, 3.147, 19.554], [6.785, 7.391, 19.074], [4.296, 2.03, 23.417], [2.012, 6.901, 19.206], [3.154, 7.275, 22.992], [3.013, 7.679, 17.617], [4.898, 3.993, 19.167], [9.872, 8.78, 18.078], [4.852, 4.346, 17.211], [0.576, 5.636, 19.898], [1.837, 5.208, 17.624], [0.493, 5.53, 21.89], [8.697, 9.007, 16.349], [1.858, 9.028, 23.362], [0.45, 10.261, 17.288], [0.833, 9.039, 19.602], [8.405, 10.775, 22.993], [7.108, 2.03, 23.372], [4.359, 9.106, 16.993], [8.19, 8.858, 19.126], [4.298, 5.522, 23.412], [0.491, 9.03, 21.886], [5.74, 9.027, 21.893], [6.295, 9.119, 14.926], [6.032, 10.571, 17.34], [5.914, 5.679, 19.785], [5.718, 2.038, 19.777], [8.86, 1.065, 15.376], [0.25, 7.09, 17.752], [5.516, 0.913, 14.02], [8.915, 7.378, 14.242], [6.993, 10.961, 15.583], [9.06, 9.22, 11.666], [3.265, 5.404, 19.682], [9.914, 2.734, 15.077], [10.201, 10.062, 15.168], [3.158, 3.064, 18.66], [3.43, 10.321, 15.512], [6.141, 5.82, 15.067], [0.081, 4.774, 11.404], [3.909, 7.988, 15.194], [4.555, 9.443, 13.809], [10.265, 5.191, 16.9], [7.07, 3.828, 18.426], [1.144, 1.121, 14.672], [0.817, 1.15, 12.524], [2.377, 6.967, 15.823], [3.451, 5.21, 15.149], [4.567, 5.865, 12.794]]}, "run_times": ["melt and quench of 2 cells with the learned potential PET-MAD, 64 runs (164 atoms): 3,988 to 5,623 s each on 4 vCPUs (AMD EPYC).", "r²SCAN relaxation, 127 runs (164 atoms): 100 to 1,087 s each on 16 vCPUs (AMD EPYC, Intel Xeon).", "HSE06 single point, 4 runs (164 atoms): 388 to 533 s each on 16 vCPUs (AMD EPYC)."]}